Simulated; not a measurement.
{"formula": "K3Bi3PuS8", "space_group": "R-3m", "property": "a calculation that gave no result", "of": {"calculation": "the phonons' Boltzmann equation", "settings": {"functional": "r2SCAN", "temperature": 300, "grain": 100}}, "method": {"name": "the phonons' Boltzmann equation, for the crystal as relaxed in r²SCAN+rVV10", "program": "dft"}, "notes": ["The remaining notes are on the crystal's structure and ground state.", "A partly filled 5f shell has several states in r²SCAN, and a calculation can end in one that is up to 0.1 eV per atom above the lowest, with another gap and another ranking of the magnetic orders.", "r²SCAN puts the filled 5f levels of plutonium too high and the empty ones too low, so the real gap may be much wider than r²SCAN's.", "r²SCAN+rVV10 can choose the wrong magnetic order, or give one to a crystal that really has none."], "caution": "The crystal's structure or ground state is in some doubt; see the notes after the results.", "structure": {"cell": {"a": 8.115, "c": 22.317}, "sites": [["K", "9d", 0.5, 0, 0.5], ["Bi", "9e", 0.5, 0, 0], ["Pu", "3a", 0, 0, 0], ["S", "6c", 0, 0, 0.2622], ["S", "18h", 0.1597, 0.8403, 0.0678]], "relaxed_in": "r²SCAN+rVV10", "starting_structure": "a calculated one from the Alexandria database"}, "ground_state": {"method": "r²SCAN+rVV10", "program": "dft", "energy_above_hull_meV_per_atom": 19, "magnetic_order": "antiferromagnetic", "kind_of_order_is_decided_in_this_method": false}, "notes_on_the_results": {"notes": ["The conductivity isn't settled, since in 1 of the first 2 pairs of displaced supercells the electrons settled with other magnetic moments than the crystal's at rest.", "The remaining notes are on the crystal's structure and ground state.", "The ground state's moments on plutonium are the spins alone, without the orbital moments that spin–orbit coupling brings. The real moments on plutonium, and their order, may be quite different, or they may vanish.", "The magnetic order is undecided, since the lowest states are too close to rank with confidence.", "The ground state's band edges weren't searched for again with spin–orbit coupling, so its gap with that may be too wide."]}, "run_times": {"this_calculation": ["Drawing of randomly displaced supercells: 2 s on 4 vCPUs (AMD EPYC).", "r²SCAN+rVV10 single point, with its SCF unconverged, 4 runs (spin-polarised): from 24 min (90 atoms, 4 k-points) to 94 min (150 atoms, 2 k-points) on 16 vCPUs (Intel Xeon), summing to 3.7 h.", "r²SCAN+rVV10 single point, 4 runs (spin-polarised): from 14 min (90 atoms, 4 k-points) to 2.7 h (150 atoms, 2 k-points) on 32 vCPUs, summing to 5.4 h.", "Together these used 231 vCPU-hours."]}}